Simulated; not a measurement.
{"formula": "Zr6IrIn", "space_group": "R-3", "property": "electric field gradients and quadrupole couplings", "method": {"name": "r²SCAN", "program": "dft", "known_error": "These runs use's own PAW data, which differ from the ground state's."}, "notes": ["The gradients are for atoms at rest. Vzz is the tensor's principal value of largest size. A coupling is the size of eQVzz/h, for the isotope's tabulated quadrupole moment Q (Stone, IAEA, INDC(NDS)-0833, 2021).", "Spin–orbit coupling is left out, which can move the gradients at and beside Ir and In. In our tests it moved some heavy elements' by next to nothing, and Bi's in Bi₂Se₃ by over half."], "caution": "Some of these results are doubtful; see the notes after them.", "structure": {"cell": {"a": 8.136, "c": 8.981}, "sites": [["Zr", "18f", 0.0125, 0.2427, 0.2235], ["Ir", "3a", 0, 0, 0], ["In", "3b", 0, 0, 0.5]], "relaxed_in": "r²SCAN", "starting_structure": "a calculated one from the Alexandria database"}, "values": {"sites": {"Zr": {"Vzz_1e21_V_per_m2": 8.99, "asymmetry": 0.84, "isotope": "91Zr", "quadrupole_coupling_size_MHz": 38.3, "highest_NQR_line_MHz": 10.4}, "Ir": {"Vzz_1e21_V_per_m2": -5.27, "asymmetry": 0.0, "Vzz_axis": "along c", "isotope": "191Ir", "quadrupole_coupling_size_MHz": 104, "highest_NQR_line_MHz": 52.0}, "In": {"Vzz_1e21_V_per_m2": 0.1, "asymmetry": 0.0, "isotope": "115In", "quadrupole_coupling_size_MHz": 1.82, "highest_NQR_line_MHz": 0.303}}}, "ground_state": {"method": "r²SCAN", "program": "dft", "energy_above_hull_meV_per_atom": 66, "magnetic_order": "none"}, "notes_on_the_results": {"notes": ["By Löwdin's projections in the DFT code, Ir's d orbitals hold 7.91 electrons, and dxy + dx²−y² − (dxz + dyz)/2 − dz² is +0.04, with z along the axis of Vzz. These counts move charge from anions to cations, so they compare only between sites with like neighbours, and to about 0.03 electron. A positive imbalance makes Vzz more positive, but uneven p orbitals, which aren't counted, often outweigh it.", "The gradient at Ir is less sure than the known error says.", "At Zr and In, a coarser mesh of k-points may change the gradient by up to a quarter, or by 0.04 × 10²¹ V/m² where it is small.", "Where the asymmetry is near 1, Vzz's sign and axis say little."]}, "run_times": {"this_property": ["r²SCAN single point with electric field gradients (8 atoms, 2,200 k-points): 2.5 min on 4 vCPUs (Intel Xeon).", "r²SCAN single point with electric field gradients on a coarser k-mesh as a check (8 atoms, 1,088 k-points): 92 s on 4 vCPUs (Intel Xeon).", "r²SCAN single point (8 atoms, 540 k-points): 30 s on 4 vCPUs (AMD EPYC).", "Together these used 18 vCPU-minutes."]}}